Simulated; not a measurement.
{"formula": "HgSn2I4", "space_group": "R-3m", "property": "band gap", "method": {"name": "HSE06, without phonons or spin–orbit coupling, but for the values that name the coupling", "program": "dft", "known_error": "In our tests on 31 oxides and halides of Zn, Cd, Ga, In, Ge, Sn or Sb, HSE06's gap was nearly always narrower than the measured one, by 0.55 eV on average."}, "notes": ["The change that spin–orbit coupling makes to the gap is from HSE06 made self-consistent with it.", "Coordinates of k are in the reciprocal axes of the conventional cell."], "structure": {"cell": {"a": 4.444, "c": 49.647}, "sites": [["Hg", "3a", 0, 0, 0], ["Sn", "6c", 0, 0, 0.4288], ["I", "6c", 0, 0, 0.1333], ["I", "6c", 0, 0, 0.2757]], "relaxed_in": "r²SCAN+rVV10", "starting_structure": "a calculated one from the Alexandria database"}, "values": {"band_gap_eV": 2.07, "gap_type": "direct", "valence_top_at": "zone-boundary point k = (0, 0, 1.5)", "conduction_bottom_at": "zone-boundary point k = (0, 0, 1.5)", "least_direct_gap_eV": 2.07, "band_gap_with_spin_orbit_eV": 1.89, "least_direct_gap_with_spin_orbit_eV": 1.89}, "ground_state": {"method": "r²SCAN+rVV10", "program": "dft", "energy_above_hull_meV_per_atom": 55, "band_gap_eV": 1.77, "band_gap_with_spin_orbit_eV": 1.61, "magnetic_order": "none"}, "run_times": {"this_property": ["HSE06 single point with band energies, 2 runs (7 atoms): 10 s (16 k-points, bands at 1 k-point) and 30 s (49 k-points, bands at 3 k-points) on 16 vCPUs (Intel Xeon).", "HSE06+SOC single point with band energies (7 atoms, 16 k-points, bands at 1 k-point): 59 s on 16 vCPUs (Intel Xeon).", "Together these used 26 vCPU-minutes."]}}